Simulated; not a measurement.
{"formula": "K2NaNpBr6", "space_group": "P2_1/c", "property": "magnetic ground state among collinear orders", "method": {"name": "r²SCAN+rVV10", "program": "dft", "known_error": "On compounds of Ce, Yb and the actinides in our tests, it told rightly whether a magnet has a net moment or is an antiferromagnet in 29 of 41, and gave moments to 30 of 43 that have no magnetic order."}, "notes": ["The moments are spins alone, and a site's is that within a sphere whose radius is about 0.4 of its atom's shortest bond.", "The values with spin–orbit coupling rest on a further run, with no atom moved and the spins started along c. All the others leave it out. A small change in an actinide's spin doesn't show that the coupling matters little.", "A partly filled 5f shell has several states in r²SCAN, and a calculation can end in one that is up to 0.1 eV per atom above the lowest, with another gap and another ranking of the magnetic orders.", "The moments on neptunium are the spins alone, without the orbital moment, which opposes the spin and is usually as large or larger. The real moments on neptunium, and their order, may be quite different, or they may vanish.", "r²SCAN puts the filled 5f levels of neptunium too high and the empty ones too low, so the real gap may be much wider than r²SCAN's, as it was by 1.5 to 2 eV in our tests of three dioxides.", "With spin–orbit coupling a gap in r²SCAN+rVV10 is usually too narrow, so it needn't be nearer the real one than the gap without."], "caution": "Some of these results are doubtful; see the notes after them.", "structure": {"cell": {"a": 7.424, "b": 8.146, "c": 13.071, "beta": 123.36}, "sites": [["K", "4e", 0.2127, 0.0903, 0.7487], ["Na", "2a", 0, 0, 0], ["Np", "2d", 0.5, 0, 0.5], ["Br", "4e", 0.1236, 0.1879, 0.4406], ["Br", "4e", 0.2658, 0.694, 0.443], ["Br", "4e", 0.3701, 0.0374, 0.249]], "relaxed_in": "r²SCAN+rVV10", "starting_structure": "a calculated one from the Alexandria database"}, "values": {"magnetic_order": "ferromagnetic", "kind_of_order_is_decided_in_this_method": false, "net_moment_μB_per_formula_unit": 4.0, "magnetisation_T": 0.14, "site_moments_μB": {"Np": 3.76}, "with_spin_orbit": {"sizes_of_spin_moments_μB": {"Np": 3.63}, "net_spin_moment_μB_per_formula_unit": 3.88}, "without_it_on_the_same_k_points": {"sizes_of_spin_moments_μB": {"Np": 3.76}, "net_spin_moment_μB_per_formula_unit": 4.0}}, "ground_state": {"method": "r²SCAN+rVV10", "program": "dft", "energy_above_hull_meV_per_atom": 34}, "notes_on_the_results": {"notes": ["By their coarse meshes of k-points, the list's energies can be several meV off.", "The magnetic order is undecided, since the lowest states are too close to rank with confidence. One of them has opposed spins and no net moment, and the values are for another.", "This is the lowest state found from six collinear starts. The list's distances and energies, per Np, are from rougher runs with fewer k-points, on the structure relaxed from parallel spins. With the full k-points, and relaxed only where that promised a gain, the best other state lies 0.1 meV per Np higher. The list leaves out further states, from −6.2 up."]}}